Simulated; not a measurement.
{"pair": "Cr–Zn", "atomic_numbers": [24, 30], "series": ["Short-range repulsion between Cr and another atom", "Short-range repulsion between Zn and another atom"], "about": "The energy of two neutral atoms as they're pushed together, over that of the separate atoms in the same method. It sets how an ion scatters and slows in plasma etching, sputtering and implantation. Each value is that of the lowest electronic state found with the nuclei at rest. A real collision can be too fast to stay in that state, and can eject electrons, and in a solid the neighbours change the last few eV.", "method": "All-electron calculations in PySCF, spin-unrestricted, with scalar relativity (spin-free X2C), Gaussian nuclei, density fitting and no spin–orbit coupling. The basis is Dyall's uncontracted all-electron triple-zeta one, to which we added even-tempered diffuse functions, and d and f functions in its gaps. It has no counterpoise correction. Of the functionals, r²SCAN is the main one, and only ωB97M-V has a term for dispersion.", "search": "At each distance r²SCAN searched the spins and the numbers of filled σ, π, δ and φ orbitals, in the like double-zeta basis, with real orbitals and the symmetry C2v. It moved one electron at a time, tried the neighbouring distances' configurations and orbitals, and tried opposite spins on the two atoms. The other methods ranked up to twelve of its configurations within 2 eV of its lowest, in that basis. Its own lowest few and each of theirs were then run in the triple-zeta basis, where each method gives its lowest. They all start from r²SCAN's orbitals, so they can miss a state that it puts higher or lacks, as where Hartree–Fock would part the two spins further, or slide into another of the same symmetry. No solution's stability was tested, so one may be a saddle point, and too high. For each free atom, up to eight within 2 eV were run in every method. A d-block atom was also run from every high-spin filling of its s and d orbitals, and of their hybrids. Under about 100 eV, Hartree–Fock then made a like search of its own for the pair, and gives the lower of its two results. MP2 and CCSD(T) weren't run on that search's states.", "correlated_methods": "CCSD(T) is unrestricted MP2 in the triple-zeta basis, plus the difference between CCSD(T) and MP2 in the double-zeta one, without its highest empty orbitals. For the pair it's the lowest over the configurations that are lowest in r²SCAN, ωB97M-V or MP2. A run with an amplitude over 0.6 has broken down, and isn't counted, for the pair or for an atom. CCSD(T) also needs the same Hartree–Fock determinant in both bases. So under 100 eV it isn't given where a jump in the difference between their MP2 correlation energies suggests otherwise, as at about 0.2% of points. MP2 and CCSD(T) correlate the outer 34 of the 54 electrons, and are given only at distances where a gap still lies between those and the rest. In MP2 tests of four heavy pairs that freeze shallow shells, that raised the repulsion by up to 4% at 20 to 110 eV, and by up to 16% at a few eV.", "formulas": "ZBL, Kr–C and Molière aren't calculations of this pair. They're the general screened Coulomb formulas that simulators of sputtering and implantation use, with the last two on Firsov's screening length, as in SDTrimSP's manual (Mutzke et al., report IPP 2019-02).", "numerical_checks": "A sample of 89 pairs was searched again, about twice as widely. Atoms with open d shells are the hardest to search, and there is one such atom in 39 of those pairs, and two in 14. Of the sample's 1845 distances, the second search was over 0.05 eV lower at 5 (at worst by 0.08 eV, for Mg–La at 2.2 Å, or 4% of its energy of 2.11 eV), and the first at 4 (at worst by 0.12 eV, for Br–Zr at 2 Å, or 7.1% of its energy of -1.67 eV). At 24 test geometries of 12 pairs, a much finer grid, exact integrals on the same density, and dropping fewer nearly dependent functions each moved r²SCAN's repulsion by at most 0.004 eV, and at most 0.7%.", "lab_check": "This sort of pair hasn't been checked against measurements, which we have only for pairs of noble gases. Pairs of noble gases missed our check against 26 curves of 14 pairs, which were fitted to the scattering of fast beams between 1954 and 1974, and mostly come from one review (Leonas, Sov. Phys. Usp. 15, 266 (1973)). At the middles of those curves, from 0.4 to 78 eV, r²SCAN's closest approach is off by a mean 5.4% (the mark was 5%, the signed mean is +3.7% and the worst 13%), CCSD(T)'s by 5.4% and the ZBL formula's by 9.7%. In its changes between pairs, of a mean 0.61 Å, r²SCAN is off by 21% (the mark was a third), with the right sign in 219 of the 222 over 0.1 Å.", "doubts": ["Some of these results are doubtful; see the notes after them."], "free_atoms_in_r²SCAN": {"Cr": {"spin": 6, "highest_filled_level_eV": -3.82}, "Zn": {"spin": 0, "highest_filled_level_eV": -6.22}}, "energies_eV": [{"distance_Å": 0.25, "r²SCAN": 7777.8, "LDA": 7760.9, "PBE0": 7773.8, "ωB97M-V": 7777.9, "Hartree–Fock": 7780.5, "MP2": 7781.3, "CCSD(T)": 7780.2, "ZBL": 7868.9, "Kr–C": 7919.0, "Molière": 7861.7}, {"distance_Å": 0.3, "r²SCAN": 5031.7, "LDA": 5017.5, "PBE0": 5029.2, "ωB97M-V": 5032.2, "Hartree–Fock": 5036.2, "MP2": 5035.2, "CCSD(T)": 5034.2, "ZBL": 5131.4, "Kr–C": 5216.5, "Molière": 5341.3}, {"distance_Å": 0.35, "r²SCAN": 3440.6, "LDA": 3428.6, "PBE0": 3438.5, "ωB97M-V": 3441.2, "Hartree–Fock": 3444.5, "MP2": 3443.9, "CCSD(T)": 3443.0, "ZBL": 3490.6, "Kr–C": 3576.8, "Molière": 3798.8}, {"distance_Å": 0.4, "r²SCAN": 2442.2, "LDA": 2432.1, "PBE0": 2441.1, "ωB97M-V": 2443.1, "Hartree–Fock": 2449.0, "MP2": 2444.5, "CCSD(T)": 2443.6, "ZBL": 2454.2, "Kr–C": 2528.3, "Molière": 2791.2}, {"distance_Å": 0.45, "r²SCAN": 1689.1, "LDA": 1681.6, "PBE0": 1687.5, "ωB97M-V": 1689.4, "Hartree–Fock": 1689.9, "MP2": 1690.5, "CCSD(T)": 1689.5, "ZBL": 1772.0, "Kr–C": 1831.1, "Molière": 2100.0}, {"distance_Å": 0.5, "r²SCAN": 1186.1, "LDA": 1180.3, "PBE0": 1185.2, "ωB97M-V": 1186.6, "Hartree–Fock": 1186.7, "MP2": 1187.3, "CCSD(T)": 1186.4, "ZBL": 1307.7, "Kr–C": 1353.1, "Molière": 1608.1}, {"distance_Å": 0.6, "r²SCAN": 625.1, "LDA": 620.9, "PBE0": 624.7, "ωB97M-V": 625.6, "Hartree–Fock": 625.5, "MP2": 625.5, "CCSD(T)": 625.2, "ZBL": 749.8, "Kr–C": 775.8, "Molière": 978.7}, {"distance_Å": 0.7, "r²SCAN": 358.4, "LDA": 355.3, "PBE0": 358.3, "ωB97M-V": 359.0, "Hartree–Fock": 360.2, "MP2": 358.7, "CCSD(T)": 358.7, "ZBL": 452.9, "Kr–C": 468.0, "Molière": 616.2}, {"distance_Å": 0.8, "r²SCAN": 218.7, "LDA": 216.1, "PBE0": 218.9, "ωB97M-V": 219.3, "Hartree–Fock": 222.0, "MP2": 218.9, "CCSD(T)": 219.4, "ZBL": 284.3, "Kr–C": 293.5, "Molière": 396.9}, {"distance_Å": 0.9, "r²SCAN": 137.8, "LDA": 135.2, "PBE0": 138.2, "ωB97M-V": 138.4, "Hartree–Fock": 142.6, "MP2": 137.7, "CCSD(T)": 138.7, "ZBL": 183.9, "Kr–C": 189.6, "Molière": 260.0}, {"distance_Å": 1.0, "r²SCAN": 88.31, "LDA": 85.63, "PBE0": 88.92, "ωB97M-V": 88.91, "Hartree–Fock": 94.07, "MP2": 88.01, "CCSD(T)": 89.28, "ZBL": 121.9, "Kr–C": 125.3, "Molière": 172.5}, {"distance_Å": 1.1, "r²SCAN": 57.01, "LDA": 54.8, "PBE0": 57.92, "ωB97M-V": 57.83, "Hartree–Fock": 61.81, "MP2": 57.21, "CCSD(T)": 58.21, "ZBL": 82.46, "Kr–C": 84.31, "Molière": 115.6}, {"distance_Å": 1.2, "r²SCAN": 37.11, "LDA": 35.18, "PBE0": 37.99, "ωB97M-V": 37.95, "Hartree–Fock": 41.54, "MP2": 37.46, "CCSD(T)": 38.21, "ZBL": 56.8, "Kr–C": 57.51, "Molière": 78.16}, {"distance_Å": 1.3, "r²SCAN": 24.74, "LDA": 23.09, "PBE0": 25.65, "ωB97M-V": 25.56, "Hartree–Fock": 28.04, "MP2": 25.54, "CCSD(T)": 25.71, "ZBL": 39.76, "Kr–C": 39.66, "Molière": 53.2}, {"distance_Å": 1.4, "r²SCAN": 16.55, "LDA": 15.25, "PBE0": 17.15, "ωB97M-V": 17.21, "Hartree–Fock": 19.07, "MP2": 17.03, "CCSD(T)": 17.11, "ZBL": 28.25, "Kr–C": 27.59, "Molière": 36.43}, {"distance_Å": 1.5, "r²SCAN": 11.02, "LDA": 10.05, "PBE0": 11.55, "ωB97M-V": 11.61, "Hartree–Fock": 13.21, "MP2": 11.46, "CCSD(T)": 11.5, "ZBL": 20.35, "Kr–C": 19.33, "Molière": 25.07}, {"distance_Å": 1.6, "r²SCAN": 7.322, "LDA": 6.472, "PBE0": 7.779, "ωB97M-V": 7.844, "Hartree–Fock": 9.289, "MP2": 7.709, "CCSD(T)": 7.738, "ZBL": 14.84, "Kr–C": 13.62, "Molière": 17.33}, {"distance_Å": 1.8, "r²SCAN": 3.049, "LDA": 2.387, "PBE0": 3.399, "ωB97M-V": 3.473, "Hartree–Fock": 4.711, "MP2": 3.349, "CCSD(T)": 3.386, "ZBL": 8.166, "Kr–C": 6.859, "Molière": 8.378}, {"distance_Å": 2.0, "r²SCAN": 1.014, "LDA": 0.496, "PBE0": 1.288, "ωB97M-V": 1.372, "Hartree–Fock": 2.426, "MP2": 1.269, "CCSD(T)": 1.307, "ZBL": 4.671, "Kr–C": 3.504, "Molière": 4.1}, {"distance_Å": 2.2, "r²SCAN": 0.08, "LDA": -0.321, "PBE0": 0.298, "ωB97M-V": 0.39, "Hartree–Fock": 1.251, "MP2": 0.321, "CCSD(T)": 0.345, "ZBL": 2.759, "Kr–C": 1.809, "Molière": 2.027}, {"distance_Å": 2.4, "r²SCAN": -0.303, "LDA": -0.611, "PBE0": -0.127, "ωB97M-V": -0.031, "Hartree–Fock": 0.642, "MP2": -0.068, "CCSD(T)": -0.061, "ZBL": 1.671, "Kr–C": 0.943, "Molière": 1.01}], "closest_approach": {"about": "The turning point of a head-on collision with that energy in the centre-of-mass frame, by interpolating each method's energies.", "values": [{"energy_eV": 1, "distance_Å": {"r²SCAN": 2.002, "LDA": 1.928, "PBE0": 2.044, "ωB97M-V": 2.06, "Hartree–Fock": 2.267, "MP2": 2.042, "CCSD(T)": 2.049, "ZBL": 2.614, "Kr–C": 2.382, "Molière": 2.403}, "formulas'_errors_in_%_of_r²SCAN's_distance": {"ZBL": 30.6, "Kr–C": 19.0, "Molière": 20.0}, "of_the_methods_but_Hartree–Fock": {"spread_in_%_of_r²SCAN's_distance": 6.6, "against_ZBL": "all stop the atoms closer together"}}, {"energy_eV": 3, "distance_Å": {"r²SCAN": 1.803, "LDA": 1.758, "PBE0": 1.828, "ωB97M-V": 1.834, "Hartree–Fock": 1.936, "MP2": 1.825, "CCSD(T)": 1.828, "ZBL": 2.167, "Kr–C": 2.047, "Molière": 2.088}, "formulas'_errors_in_%_of_r²SCAN's_distance": {"ZBL": 20.2, "Kr–C": 13.5, "Molière": 15.8}, "of_the_methods_but_Hartree–Fock": {"spread_in_%_of_r²SCAN's_distance": 4.2, "against_ZBL": "all stop the atoms closer together"}}, {"energy_eV": 10, "distance_Å": {"r²SCAN": 1.524, "LDA": 1.501, "PBE0": 1.537, "ωB97M-V": 1.538, "Hartree–Fock": 1.579, "MP2": 1.535, "CCSD(T)": 1.535, "ZBL": 1.731, "Kr–C": 1.689, "Molière": 1.751}, "formulas'_errors_in_%_of_r²SCAN's_distance": {"ZBL": 13.6, "Kr–C": 10.9, "Molière": 14.9}, "of_the_methods_but_Hartree–Fock": {"spread_in_%_of_r²SCAN's_distance": 2.4, "against_ZBL": "all stop the atoms closer together"}}, {"energy_eV": 30, "distance_Å": {"r²SCAN": 1.252, "LDA": 1.237, "PBE0": 1.26, "ωB97M-V": 1.259, "Hartree–Fock": 1.283, "MP2": 1.258, "CCSD(T)": 1.261, "ZBL": 1.382, "Kr–C": 1.377, "Molière": 1.452}, "formulas'_errors_in_%_of_r²SCAN's_distance": {"ZBL": 10.4, "Kr–C": 10.0, "Molière": 16.0}, "of_the_methods_but_Hartree–Fock": {"spread_in_%_of_r²SCAN's_distance": 1.9, "against_ZBL": "all stop the atoms closer together"}}, {"energy_eV": 100, "distance_Å": {"r²SCAN": 0.972, "LDA": 0.966, "PBE0": 0.973, "ωB97M-V": 0.973, "Hartree–Fock": 0.985, "MP2": 0.971, "CCSD(T)": 0.974, "ZBL": 1.05, "Kr–C": 1.056, "Molière": 1.137}, "formulas'_errors_in_%_of_r²SCAN's_distance": {"ZBL": 8.0, "Kr–C": 8.7, "Molière": 17.0}, "of_the_methods_but_Hartree–Fock": {"spread_in_%_of_r²SCAN's_distance": 0.8, "against_ZBL": "all stop the atoms closer together"}}, {"energy_eV": 300, "distance_Å": {"r²SCAN": 0.735, "LDA": 0.733, "PBE0": 0.735, "ωB97M-V": 0.735, "Hartree–Fock": 0.736, "MP2": 0.735, "CCSD(T)": 0.735, "ZBL": 0.788, "Kr–C": 0.795, "Molière": 0.866}, "formulas'_errors_in_%_of_r²SCAN's_distance": {"ZBL": 7.2, "Kr–C": 8.2, "Molière": 17.8}, "of_the_methods_but_Hartree–Fock": {"spread_in_%_of_r²SCAN's_distance": 0.3, "against_ZBL": "all stop the atoms closer together"}}, {"energy_eV": 1000, "distance_Å": {"r²SCAN": 0.525, "LDA": 0.525, "PBE0": 0.525, "ωB97M-V": 0.525, "Hartree–Fock": 0.525, "MP2": 0.525, "CCSD(T)": 0.525, "ZBL": 0.547, "Kr–C": 0.553, "Molière": 0.595}, "formulas'_errors_in_%_of_r²SCAN's_distance": {"ZBL": 4.1, "Kr–C": 5.3, "Molière": 13.4}, "of_the_methods_but_Hartree–Fock": {"spread_in_%_of_r²SCAN's_distance": 0.2, "against_ZBL": "all stop the atoms closer together"}}, {"energy_eV": 3000, "distance_Å": {"r²SCAN": 0.3698, "LDA": 0.3693, "PBE0": 0.3697, "ωB97M-V": 0.3699, "Hartree–Fock": 0.3701, "MP2": 0.37, "CCSD(T)": 0.3699, "ZBL": 0.371, "Kr–C": 0.3749, "Molière": 0.3879}, "formulas'_errors_in_%_of_r²SCAN's_distance": {"ZBL": 0.3, "Kr–C": 1.4, "Molière": 4.9}, "of_the_methods_but_Hartree–Fock": {"spread_in_%_of_r²SCAN's_distance": 0.2, "against_ZBL": "all stop the atoms closer together"}}]}, "momentum_transfer_cross_section": {"about": "The classical scattering integral of 1 − cos θ over the impact area, at that energy in the centre-of-mass frame, by our own quadrature. A calculated curve counts only where it's positive, so the pair's attraction is left out. The nuclear stopping is the energy that the moving atom loses to one at rest, integrated over the impact area, and so is that area times half its loss in a head-on collision. It's for the elements' mean masses, and leaves out electronic stopping.", "values": [{"energy_eV": 100, "area_Å²": {"r²SCAN": 3.49, "LDA": 3.44, "PBE0": 3.51, "ωB97M-V": 3.5, "MP2": 3.49, "CCSD(T)": 3.51, "ZBL": 4.1, "Kr–C": 4.14, "Molière": 4.73}, "formulas'_errors_in_%_of_r²SCAN's_area": {"ZBL": 17.6, "Kr–C": 18.8, "Molière": 35.7}, "nuclear_stopping": {"Cr on Zn": {"energy_in_the_laboratory_eV": 180, "eV_Å²": {"r²SCAN": 309.0, "ZBL": 363.0}}, "Zn on Cr": {"energy_in_the_laboratory_eV": 226, "eV_Å²": {"r²SCAN": 389.0, "ZBL": 457.0}}}}, {"energy_eV": 300, "area_Å²": {"r²SCAN": 2.07, "LDA": 2.06, "PBE0": 2.07, "ωB97M-V": 2.07, "MP2": 2.07, "CCSD(T)": 2.07, "ZBL": 2.38, "Kr–C": 2.43, "Molière": 2.86}, "formulas'_errors_in_%_of_r²SCAN's_area": {"ZBL": 15.2, "Kr–C": 17.3, "Molière": 38.2}, "nuclear_stopping": {"Cr on Zn": {"energy_in_the_laboratory_eV": 539, "eV_Å²": {"r²SCAN": 550.0, "ZBL": 634.0}}, "Zn on Cr": {"energy_in_the_laboratory_eV": 677, "eV_Å²": {"r²SCAN": 692.0, "ZBL": 797.0}}}}, {"energy_eV": 1000, "area_Å²": {"r²SCAN": 1.07, "LDA": 1.07, "PBE0": 1.07, "ωB97M-V": 1.07, "MP2": 1.07, "CCSD(T)": 1.07, "ZBL": 1.2, "Kr–C": 1.23, "Molière": 1.45}, "formulas'_errors_in_%_of_r²SCAN's_area": {"ZBL": 11.7, "Kr–C": 14.2, "Molière": 34.7}, "nuclear_stopping": {"Cr on Zn": {"energy_in_the_laboratory_eV": 1795, "eV_Å²": {"r²SCAN": 952.0, "ZBL": 1060.0}}, "Zn on Cr": {"energy_in_the_laboratory_eV": 2257, "eV_Å²": {"r²SCAN": 1200.0, "ZBL": 1340.0}}}}, {"energy_eV": 3000, "area_Å²": {"r²SCAN": 0.562, "LDA": 0.561, "PBE0": 0.562, "ωB97M-V": 0.562, "MP2": 0.562, "CCSD(T)": 0.562, "ZBL": 0.58, "Kr–C": 0.594, "Molière": 0.665}, "formulas'_errors_in_%_of_r²SCAN's_area": {"ZBL": 3.2, "Kr–C": 5.6, "Molière": 18.3}, "nuclear_stopping": {"Cr on Zn": {"energy_in_the_laboratory_eV": 5386, "eV_Å²": {"r²SCAN": 1490.0, "ZBL": 1540.0}}, "Zn on Cr": {"energy_in_the_laboratory_eV": 6772, "eV_Å²": {"r²SCAN": 1880.0, "ZBL": 1940.0}}}}]}, "electronic_states": {"about": "In r²SCAN. The screening is the energy as a share of the bare nuclei's repulsion. The spin is the excess of electrons with one spin over those with the other, or 2S. Where S² is well over S(S + 1), the determinant mixes several spin states, and its spin needn't be the true ground state's. Other methods' spins are given where their lowest configuration's differs. A dipole is positive if the second atom's end is. The next configuration's energy is over the lowest's, and is given only where one that was run lies within 1 eV. It has to differ in its numbers of σ, π, δ or φ electrons, or of doubly filled orbitals.", "values": [{"distance_Å": 0.25, "screening": 0.188, "electrons": "22 σ, 24 π, 8 δ", "spin": 2, "S²": 2.01, "highest_filled_level_eV": -5.26, "dipole_D": 0.1, "next_configuration_eV": 0.24, "starts_tried": 14}, {"distance_Å": 0.3, "screening": 0.146, "electrons": "23 σ, 24 π, 7 δ", "spin": 2, "S²": 2.01, "highest_filled_level_eV": -5.01, "dipole_D": 0.15, "next_configuration_eV": 0.75, "starts_tried": 14}, {"distance_Å": 0.35, "screening": 0.116, "electrons": "23 σ, 24 π, 7 δ", "spin": 2, "S²": 2.01, "highest_filled_level_eV": -4.98, "dipole_D": -2.2, "starts_tried": 16}, {"distance_Å": 0.4, "screening": 0.0942, "electrons": "24 σ, 24 π, 6 δ", "spin": 2, "S²": 2.01, "highest_filled_level_eV": -6.47, "dipole_D": -4.05, "starts_tried": 18}, {"distance_Å": 0.45, "screening": 0.0733, "electrons": "24 σ, 24 π, 6 δ", "spin": 2, "S²": 2.01, "highest_filled_level_eV": -5.17, "dipole_D": -3.21, "next_configuration_eV": 0.81, "starts_tried": 23}, {"distance_Å": 0.5, "screening": 0.0572, "electrons": "24 σ, 23 π, 7 δ", "spin": 2, "S²": 2.21, "highest_filled_level_eV": -4.04, "dipole_D": -2.65, "spin_in_other_methods": {"Hartree–Fock": 4}, "next_configuration_eV": 0.34, "starts_tried": 25}, {"distance_Å": 0.6, "screening": 0.0362, "electrons": "24 σ, 22 π, 8 δ", "spin": 2, "S²": 2.02, "highest_filled_level_eV": -2.75, "dipole_D": -2.56, "spin_in_other_methods": {"Hartree–Fock": 4}, "next_configuration_eV": 0.42, "starts_tried": 19}, {"distance_Å": 0.7, "screening": 0.0242, "electrons": "24 σ, 22 π, 8 δ", "spin": 2, "S²": 2.02, "highest_filled_level_eV": -3.92, "dipole_D": -3.35, "starts_tried": 17}, {"distance_Å": 0.8, "screening": 0.0169, "electrons": "24 σ, 22 π, 8 δ", "spin": 2, "S²": 2.02, "highest_filled_level_eV": -4.4, "dipole_D": -3.97, "starts_tried": 22}, {"distance_Å": 0.9, "screening": 0.012, "electrons": "24 σ, 22 π, 8 δ", "spin": 2, "S²": 2.01, "highest_filled_level_eV": -4.2, "dipole_D": -4.4, "starts_tried": 19}, {"distance_Å": 1.0, "screening": 0.00852, "electrons": "24 σ, 22 π, 8 δ", "spin": 2, "S²": 2.01, "highest_filled_level_eV": -3.39, "dipole_D": -4.34, "spin_in_other_methods": {"Hartree–Fock": 4}, "next_configuration_eV": 0.19, "starts_tried": 24}, {"distance_Å": 1.1, "screening": 0.00605, "electrons": "24 σ, 23 π, 7 δ", "spin": 2, "S²": 2.16, "highest_filled_level_eV": -3.37, "dipole_D": -4.49, "spin_in_other_methods": {"Hartree–Fock": 6}, "next_configuration_eV": 0.08, "starts_tried": 26}, {"distance_Å": 1.2, "screening": 0.0043, "electrons": "24 σ, 24 π, 6 δ", "spin": 2, "S²": 2.57, "highest_filled_level_eV": -3.75, "dipole_D": -4.26, "spin_in_other_methods": {"Hartree–Fock": 6, "MP2": 0}, "next_configuration_eV": 0.19, "starts_tried": 21}, {"distance_Å": 1.3, "screening": 0.0031, "electrons": "25 σ, 23 π, 6 δ", "spin": 4, "S²": 6.28, "highest_filled_level_eV": -3.7, "dipole_D": -2.54, "spin_in_other_methods": {"LDA": 2, "ωB97M-V": 2, "Hartree–Fock": 6, "MP2": 6}, "next_configuration_eV": 0.1, "starts_tried": 22}, {"distance_Å": 1.4, "screening": 0.00223, "electrons": "26 σ, 22 π, 6 δ", "spin": 6, "S²": 12.01, "highest_filled_level_eV": -3.68, "dipole_D": -0.03, "spin_in_other_methods": {"LDA": 4}, "next_configuration_eV": 0.12, "starts_tried": 21}, {"distance_Å": 1.5, "screening": 0.00159, "electrons": "26 σ, 22 π, 6 δ", "spin": 6, "S²": 12.01, "highest_filled_level_eV": -3.75, "dipole_D": -0.13, "next_configuration_eV": 0.38, "starts_tried": 18}, {"distance_Å": 1.6, "screening": 0.00113, "electrons": "26 σ, 22 π, 6 δ", "spin": 6, "S²": 12.01, "highest_filled_level_eV": -3.8, "dipole_D": -0.23, "next_configuration_eV": 0.61, "starts_tried": 17}, {"distance_Å": 1.8, "screening": 0.000529, "electrons": "26 σ, 22 π, 6 δ", "spin": 6, "S²": 12.01, "highest_filled_level_eV": -3.9, "dipole_D": -0.4, "starts_tried": 17}, {"distance_Å": 2.0, "screening": 0.000196, "electrons": "26 σ, 22 π, 6 δ", "spin": 6, "S²": 12.01, "highest_filled_level_eV": -3.99, "dipole_D": -0.51, "starts_tried": 18}, {"distance_Å": 2.2, "screening": 1.71e-05, "electrons": "26 σ, 22 π, 6 δ", "spin": 6, "S²": 12.01, "highest_filled_level_eV": -4.08, "dipole_D": -0.55, "starts_tried": 18}, {"distance_Å": 2.4, "screening": -7.01e-05, "electrons": "26 σ, 22 π, 6 δ", "spin": 6, "S²": 12.01, "highest_filled_level_eV": -4.14, "dipole_D": -0.53, "starts_tried": 17}]}, "convergence_with_the_basis": [{"distance_Å": 0.35, "r²SCAN_eV": {"double_zeta": 3501.9, "triple_zeta": 3440.6, "quadruple_zeta": 3437.5}, "triple_over_quadruple_in_%": 0.1}, {"distance_Å": 0.7, "r²SCAN_eV": {"double_zeta": 365.8, "triple_zeta": 358.4, "quadruple_zeta": 357.9}, "triple_over_quadruple_in_%": 0.1}, {"distance_Å": 1.3, "r²SCAN_eV": {"double_zeta": 24.89, "triple_zeta": 24.74, "quadruple_zeta": 24.72}, "triple_over_quadruple_in_%": 0.1}, {"distance_Å": 1.8, "r²SCAN_eV": {"double_zeta": 2.977, "triple_zeta": 3.049, "quadruple_zeta": 3.048}, "triple_over_quadruple_in_%": 0.0}], "against_VASP": {"about": "How close VASP's PAW files can come. These are other runs than those above: r²SCAN without spin and with Fermi smearing of 0.3 eV, for the pair and its atoms, so that both codes treat spin and occupations alike. The values are free energies. VASP had its PBE-made files, a cubic box of 11 Å and the stated cutoff. Its error is against PySCF with all electrons, and includes those of its frozen cores, its overlapping spheres, its cutoff and its box, and that of PySCF's basis. The box's reached 3.5% in tests with Cs, at 3 eV. VASP's error is given as a percentage only where the all-electron repulsion is over 3 eV. A null is a run that didn't converge or finish, as VASP's may not where its spheres overlap far.", "values": [{"distance_Å": 0.9, "all_electrons_eV": 133.3, "VASP_eV": {"Cr and Zn at 400 eV": 92.1, "Cr_pv and Zn at 400 eV": 136.2, "Cr_sv_GW and Zn_sv_GW at 900 eV": 180.3}, "error_in_%": {"Cr and Zn at 400 eV": -30.9, "Cr_pv and Zn at 400 eV": 2.1, "Cr_sv_GW and Zn_sv_GW at 900 eV": 35.2}}, {"distance_Å": 1.0, "all_electrons_eV": 83.53, "VASP_eV": {"Cr and Zn at 400 eV": 56.92, "Cr_pv and Zn at 400 eV": 80.46, "Cr_sv_GW and Zn_sv_GW at 900 eV": 99.05}, "error_in_%": {"Cr and Zn at 400 eV": -31.9, "Cr_pv and Zn at 400 eV": -3.7, "Cr_sv_GW and Zn_sv_GW at 900 eV": 18.6}}, {"distance_Å": 1.1, "all_electrons_eV": 52.45, "VASP_eV": {"Cr and Zn at 400 eV": 36.19, "Cr_pv and Zn at 400 eV": 49.22, "Cr_sv_GW and Zn_sv_GW at 900 eV": 56.8}, "error_in_%": {"Cr and Zn at 400 eV": -31.0, "Cr_pv and Zn at 400 eV": -6.2, "Cr_sv_GW and Zn_sv_GW at 900 eV": 8.3}}, {"distance_Å": 1.2, "all_electrons_eV": 33.09, "VASP_eV": {"Cr and Zn at 400 eV": 23.79, "Cr_pv and Zn at 400 eV": 31.33, "Cr_sv_GW and Zn_sv_GW at 900 eV": 34.2}, "error_in_%": {"Cr and Zn at 400 eV": -28.1, "Cr_pv and Zn at 400 eV": -5.3, "Cr_sv_GW and Zn_sv_GW at 900 eV": 3.4}}, {"distance_Å": 1.3, "all_electrons_eV": 21.0, "VASP_eV": {"Cr and Zn at 400 eV": 16.05, "Cr_pv and Zn at 400 eV": 20.68, "Cr_sv_GW and Zn_sv_GW at 900 eV": 21.33}, "error_in_%": {"Cr and Zn at 400 eV": -23.6, "Cr_pv and Zn at 400 eV": -1.6, "Cr_sv_GW and Zn_sv_GW at 900 eV": 1.5}}, {"distance_Å": 1.4, "all_electrons_eV": 13.36, "VASP_eV": {"Cr and Zn at 400 eV": 10.92, "Cr_pv and Zn at 400 eV": 13.85, "Cr_sv_GW and Zn_sv_GW at 900 eV": 13.54}, "error_in_%": {"Cr and Zn at 400 eV": -18.3, "Cr_pv and Zn at 400 eV": 3.6, "Cr_sv_GW and Zn_sv_GW at 900 eV": 1.3}}, {"distance_Å": 1.5, "all_electrons_eV": 8.426, "VASP_eV": {"Cr and Zn at 400 eV": 7.342, "Cr_pv and Zn at 400 eV": 9.13, "Cr_sv_GW and Zn_sv_GW at 900 eV": 8.561}, "error_in_%": {"Cr and Zn at 400 eV": -12.9, "Cr_pv and Zn at 400 eV": 8.4, "Cr_sv_GW and Zn_sv_GW at 900 eV": 1.6}}, {"distance_Å": 1.6, "all_electrons_eV": 5.169, "VASP_eV": {"Cr and Zn at 400 eV": 4.754, "Cr_pv and Zn at 400 eV": 5.752, "Cr_sv_GW and Zn_sv_GW at 900 eV": 5.264}, "error_in_%": {"Cr and Zn at 400 eV": -8.0, "Cr_pv and Zn at 400 eV": 11.3, "Cr_sv_GW and Zn_sv_GW at 900 eV": 1.8}}, {"distance_Å": 1.8, "all_electrons_eV": 1.568, "VASP_eV": {"Cr and Zn at 400 eV": 1.555, "Cr_pv and Zn at 400 eV": 1.794, "Cr_sv_GW and Zn_sv_GW at 900 eV": 1.616}}, {"distance_Å": 2.0, "all_electrons_eV": 0.022, "VASP_eV": {"Cr and Zn at 400 eV": 0.035, "Cr_pv and Zn at 400 eV": 0.13, "Cr_sv_GW and Zn_sv_GW at 900 eV": 0.057}}, {"distance_Å": 2.2, "all_electrons_eV": -0.578, "VASP_eV": {"Cr and Zn at 400 eV": -0.573, "Cr_pv and Zn at 400 eV": -0.503, "Cr_sv_GW and Zn_sv_GW at 900 eV": -0.548}}]}, "notes_on_the_results": {"doubts": ["At 1.2 Å a coupled-cluster amplitude is over 0.25, so one determinant describes the pair poorly, and MP2 and CCSD(T) are less sure there."]}, "run_times": ["a free atom's levels in PySCF, in r²SCAN and then Hartree–Fock, to choose its frozen core, 2 runs (1 atoms): 3 to 7 s each on 16 vCPUs (AMD EPYC).", "all-electron runs of a free atom in PySCF: a search of its configurations in r²SCAN, and then LDA, PBE0, ωB97M-V, Hartree–Fock, MP2 and CCSD(T), 2 runs (1 atoms): 18 to 36 s each on 16 vCPUs (AMD EPYC).", "all-electron runs of the pair at each distance in PySCF: a search of its configurations in r²SCAN, and then LDA, PBE0, ωB97M-V, Hartree–Fock, MP2 and CCSD(T) (2 atoms): 3,125 s on 32 vCPUs (AMD EPYC).", "a search of the pair's configurations, in all-electron Hartree–Fock in PySCF (2 atoms): 1,048 s on 16 vCPUs (Intel Xeon).", "all-electron runs of a free atom in PySCF, from each high-spin filling of its s and d orbitals: r²SCAN, LDA, PBE0, ωB97M-V, Hartree–Fock, MP2 and CCSD(T) (1 atoms): 90 s on 16 vCPUs (AMD EPYC).", "all-electron r²SCAN single points without spin in PySCF, of the pair and its atoms (2 atoms): 179 s on 16 vCPUs (AMD EPYC)."]}